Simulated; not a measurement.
{"formula": "InAsSe", "space_group": "Pnma", "property": "point defect", "of": {"defect": "As vacancy"}, "method": {"name": "r²SCAN+rVV10 supercell at one k-point, searched from several starting structures in PBEsol, corrected for its size, and set against HSE06's band edges", "program": "VASP 6.6.1, with our DFT code for the band edges and the permittivity, and pydefect 0.10.1 for the correction", "known_error": "This sort of defect wasn't checked systematically, but donors' levels deeper than 0.1 eV were 0.4 eV from measured ones on average, and anion vacancies' 0.6 eV; formation energies were 0.5 eV off for Schottky and Frenkel pairs, nearly all in halides, and a like calculation of neutral oxygen vacancies was 0.8 eV off."}, "notes": ["Charges from +3 to −1 were calculated, in a supercell of 48 atoms whose images lie 10.8 Å apart. There, at one mean-value k-point, away from Γ, VASP relaxed eleven defect structures with PBEsol, and then, with r²SCAN+rVV10, the best at each charge that the defect held. A relaxation stops, often at its first step in the second functional, once it is predicted to gain under 4 meV more in the first or 8 meV in the second, and that gain is counted. One that runs out of steps may have up to 50 meV left. The size correction (after Kumagai and Oba) uses a static permittivity taken as 11.1 to 13.9 by axis. In our DFT code's perturbation theory with r²SCAN a polar vibration is too near zero in frequency to fix the permittivity, and that vibration is taken as real and very soft.", "Only the nearest neighbours are listed, so longer bonds may be left out."], "caution": "Some of these results are doubtful; see the notes after them.", "structure": {"cell": {"a": 7.496, "b": 3.895, "c": 11.003}, "sites": [["In", "4c", 0.1605, 0.25, 0.0845], ["As", "4c", 0.0074, 0.25, 0.4242], ["Se", "4c", 0.0491, 0.25, 0.8461]], "relaxed_in": "r²SCAN+rVV10", "starting_structure": "a calculated one from the Alexandria database"}, "values": {"host_band_gap_eV": 1.25, "stable_charges": [0, -1], "transition_levels": [{"charges": "0/-1", "above_valence_band_eV": 0.05, "below_conduction_band_eV": 1.2, "kind": "shallow acceptor"}], "formation_energy_with_fermi_level_at_valence_band_top_eV": {"0": 1.45, "-1": 1.5}, "formation_energy_with_fermi_level_in_mid_gap_eV": 0.87, "growth_for_these_energies": {"favours_the_defect": "most", "chemical_potentials_from_elements_at_0_K_eV": {"As": 0.0}, "in_equilibrium_with": ["the phases into which the crystal would decompose, in its place", "elemental As"]}}, "ground_state": {"method": "r²SCAN+rVV10", "program": "our DFT code", "energy_above_hull_meV_per_atom": 41, "magnetic_order": "none"}, "notes_on_the_results": {"notes": ["Aligned by the mean electrostatic potential, HSE06's valence-band top lies 0.17 eV below r²SCAN+rVV10's, and its conduction-band bottom 0.19 eV above r²SCAN+rVV10's, whose gap is 0.89 eV with the supercell's settings. Unless it is said below, a deep level stays put while those edges move, so its depth changes by that edge's shift.", "The level (0/−1) is shallow: no deeper state of its hole was found by a search that began in PBEsol, and a hydrogen-like model with a calculated band mass of 0.59 free-electron masses binds it by roughly 0.051 eV.", "At a charge of −1, one In atom nearby moves 1.1 Å towards the site, and then has 2 As at 2.81 Å and 3 Se at 2.81 to 2.93 Å.", "These energies put the crystal 41 meV per atom above its competing phases of other formulas, so it is taken as level with them, which narrows the chemical potentials' range or fixes them.", "The remaining notes are on the crystal's structure and ground state.", "At its size, the gap in r²SCAN+rVV10 is typically 20 to 40% too narrow, by our tests, and can be under half the real one."]}, "run_times": {"this_property": ["Our DFT code, r²SCAN single point, 2 runs (12 atoms): 6 s (30 k-points) and 15 s (120 k-points) on 4 vCPUs (AMD EPYC).", "Our DFT code, r²SCAN single point with band energies (12 atoms, 30 k-points, bands at 67 k-points): 8 s on 16 vCPUs (AMD EPYC).", "Our DFT code, r²SCAN single point with band energies, 4 runs (12 atoms): from 7 s (30 k-points, bands at 7 k-points) to 15 s (72 k-points, bands at 4 k-points) on 4 vCPUs, summing to 40 s.", "Our DFT code, HSE06 single point with band energies (12 atoms, 48 k-points, bands at 3 k-points): 1.7 min on 16 vCPUs (AMD EPYC).", "Our DFT code, r²SCAN DFPT Γ-point phonons, permittivity and Born charges with their ground state (12 atoms, 72 k-points, 200-point k-mesh for the density and further k-points of its own for the field's response): 7 s on one H100 GPU.", "pydefect, finite-size charge corrections, 10 runs: 2 to 3 s each on 4 vCPUs, summing to 22 s.", "Its runs, timed or not, include those on the perfect crystal, and any on an element, but not those behind its hull of competing phases."]}}